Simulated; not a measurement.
{"formula": "LaAcO2Se", "space_group": "I4mm", "property": "spin–orbit splittings at the band edges", "method": {"name": "r²SCAN with spin–orbit coupling", "program": "dft", "known_error": "In our tests on 11 semiconductors with no atom heavier than tellurium, r²SCAN's split-off energies were typically 5% under the measured ones (in Carrier and Wei, arXiv:cond-mat/0403409), while its gaps are usually too narrow, and its spin splittings have had only one test against measurement (Sakano et al., arXiv:1205.3005)."}, "notes": ["The bands, and so the gap, were made self-consistent with spin–orbit coupling, with no atom moved.", "Coordinates of k are in the reciprocal axes of the conventional cell.", "The remaining notes are on the crystal's structure and ground state.", "The gap in r²SCAN is typically 20 to 30% too narrow, by our tests.", "With spin–orbit coupling a gap in r²SCAN is usually too narrow, so it needn't be nearer the real one than the gap without."], "caution": "Some of these results are doubtful; see the notes after them.", "values": {"r²SCAN_gap_without_the_coupling_eV": 3.03, "r²SCAN_gap_with_the_coupling_eV": 2.87, "valence_top_at": "Γ", "conduction_bottom_at": "near zone-boundary point k = (0, 0, 1)", "valence_spin_splitting_meV": 0, "valence_spin_splitting_coefficient_α_eV_Å": "under 0.05", "conduction_spin_splitting_meV": 1, "conduction_spin_splitting_coefficient_α_eV_Å": 0.11}, "structure": {"cell": {"a": 4.087, "c": 13.022}, "sites": [["La", "2a", 0, 0, 0], ["Ac", "2a", 0, 0, 0.3038], ["O", "4b", 0, 0.5, 0.4077], ["Se", "2a", 0, 0, 0.6531]], "relaxed_in": "r²SCAN", "starting_structure": "a calculated one from the Alexandria database"}, "ground_state": {"method": "r²SCAN", "program": "dft", "energy_above_hull_meV_per_atom": 7, "magnetic_order": "none"}, "notes_on_the_results": {"notes": ["Without the coupling, the valence edge at Γ has three levels within 533 meV. With it, the second pair of levels there lies 242 meV lower than the first, and the third 789 meV lower. The closest fit to one threefold level has a split-off energy of 457 meV. That doesn't count as a value, since levels so far apart may be unrelated, and fit by chance.", "Without the coupling, the conduction edge isn't a threefold level that lies clear of the other bands, so it gets no split-off energy.", "Spins at the valence edge: the band's two branches lie within 1 meV of each other. Near Γ they have no splitting that is linear in k, or one with a coefficient under 0.05 eV Å.", "Spins at the conduction edge: the band's two branches lie 1.3 meV apart. The edge lies 0.006 Å⁻¹ from the zone-boundary point k = (0, 0, 1), where time reversal makes them meet, and under 1 meV lower than the band there. Near that point they part by 2αk, with a linear coefficient α of 0.11 eV Å across [0 0 1] and next to nothing along it. The spins circle round the point at right angles to k, in Rashba's pattern. Their component along any one axis makes up at most 50% of their squared length, with each direction of k weighted by its splitting squared. Rashba's pattern makes up 100% of the spins' squared length, with the same weights."]}, "run_times": {"this_property": ["r²SCAN+SOC single point with band energies (5 atoms, 100 k-points, with a search for the band edges over many further k-points): 35 s on 16 vCPUs (Intel Xeon)."]}}